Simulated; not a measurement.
{"film": "TiSi2", "face": "C54-TiSi₂(131)", "precursor": "TiI4", "co_reactants": ["SiH3Cl"], "about": "A calculated cycle of thermal atomic layer deposition (ALD), in growth on one face of the film itself, so it says nothing of nucleation on another material. Its values are calculated, and use a measurement only where they say so. The precursor and the process may never have been tried, and volatility wasn't calculated. * marks an adsorbed species, (g) a gas and (s) a solid. Formulas show which atoms are joined, and no multiple bonds.", "caveat": "In rev-vdW-DF2's tests of this slab with Cl, CO and an adatom, a finer k-mesh than the energies' moved an energy of adsorption by up to 0.01 eV (0.8%), a wider cell (where the site was the same) by 0.008 eV (0.5%), and more held layers by 0.01 eV (0.7%), where the percentages are of those energies' mean size. By rev-vdW-DF2's static energies this ending would take up more Si even at the film's Si-poor limit, so a lone fragment here binds to a face that would probably be partly covered. The film is taken to be this form of the crystal, though it may grow in another, or be amorphous.", "series": ["Thermal ALD on C54-TiSi₂(131) with SiH3Cl, in which the metal's precursor changes", "Thermal ALD on C54-TiSi₂(131) from TiI4, in which the co-reactant changes", "Thermal ALD from TiI4 and SiH3Cl, in which the film or its face changes"], "conditions": "TiI4 at 10 Pa for 2 s, then SiH3Cl at 100 Pa for 10 s, each followed by 5 s in vacuum.", "method": {"slab": "The slab was cut from the crystal at rev-vdW-DF2's lattice (a = 4.805, b = 8.267, c = 8.541 Å), and is 7.5 Å thick, with its lowest 50% of atoms held and Si and Ti outermost. In rev-vdW-DF2 its surface energy is 10% above that of the lowest face that was tried, (111), at chemical potentials midway between those of the film's equilibria with its two neighbouring solids.", "dft": "Plane-wave PAW DFT in our DFT code. Each adsorbed fragment and each step was calculated alone on a slab about 11 to 14 Å wide. Learned potentials proposed poses and paths, and rev-vdW-DF2 gave the structures and the adsorbates' harmonic vibrations. r²SCAN+rVV10, optB88-vdW and RPBE are single points on those. optB88-vdW is close kin to rev-vdW-DF2, so their agreement shows little. RPBE has no dispersion, and can leave a molecule unbound on those structures, which acts as a false barrier to its landing, so its kinetics means little for bulky precursors.", "network": "The steps were listed by rule: the loss of each ligand, the scissions of small fragments, chosen transfers of H and of ligands, and the ways to volatile products. A step outside that list may be faster. A metal complex or silane that any of our cycles doses is taken only in the pose in which it lands, even where a step makes it on the face. Some have a form that is lower by 0.2 to about 2 eV, so such a step can be far too slow.", "rates": "Harmonic transition-state theory, on the adsorbates' own modes less a saddle's lowest, with those under 50 cm⁻¹ raised to that, and ideal gases with their full entropy. There's no tunnelling, and equivalent paths count once. Diffusion and a molecule's landing in its adsorbed state are assumed to have no barrier. An atom joins or leaves a solid, with no barrier, as a bare adatom. On a flat face a lone one usually lies well above the solid, so the last ligand may leave more easily at a real step or island. A metal atom can also do so with one of the face's O, as at a kink, and in a further run with one halogen. Either can give etching, which may or may not be real. Where DFT's layers of a compound film's own elements, or of Al or Zn, gather into islands, atoms also pass straight between those and the solids, which can speed etching as well as growth, though a step's values are a lone adatom's. Other atoms first have to leave theirs.", "simulation": "Our own mean-field rate equations, with 15 sites a nm² and nothing fitted to measurements, ran from the clean face for up to 100 cycles. Residues can go on building up for thousands, so even a growth that isn't marked as still changing may later fall, or stop. By-products never return, one with a metal, Si or B but no C or H leaves no faster than its vapour pressure in that functional allows (where it isn't also a reactant, and the calculated solids and 100 Pa of O2 can make it up; RPBE's is often many powers of ten above the others', and can give false etching), and the face keeps its structure. In a cycle, residues stay on top and block the face, and a solid that their chemical potentials favour is only noted. The precursor was also run by itself, on the steps that all its cycles on this face share, and once more with its metal's carbides, nitrides, oxides and phosphides free to grow and one atomic layer of the film within reach. Any carbon of its own can also become graphite, with no barrier, in a third such run, and in no other. In those three its own O, and its N except on a nitride, are crowded as its other fragments are. No other solid has a surface of its own, so the model can miss the growth of an oxide that ends a real window. The cycles ended sooner only where they repeated exactly, or were very slow to integrate. Any others are marked as still changing if their deposit varied by over 5% plus 0.005 atoms a nm² in the last 30, unless they swing. A swing's mean can depend on the time steps. The metal and each calculated compound of the film's two elements can grow, with no barrier to nucleation or to mixing, though a bare metal atom reaches a compound only through its pure solid, and one atomic layer of the earlier film can react in each cycle, or in the whole of a reactant's run by itself. Many windows rest on that depth. Si or B that nothing takes up stays adsorbed, so its dose limits itself by assumption. Bare foreign adatoms that are under 1e-20 a site name no solid, unless the face also holds islands of them, or bare carbon chains. A gas whose solids weren't calculated is assumed to have another halide's vapour pressure: TiI3 takes TiBr3's. In rev-vdW-DF2 at 300 °C, 37 pairs of one metal's like chlorides, bromides and iodides, of which at least one was under 100 Pa, differed by a mean 0.8 powers of ten (6% of the free energy of vaporisation), and Mo's and Rh's fluorides by up to 4.", "crowding": "A fragment's binding weakens as in DFT's layers of it, or of one with the same two or more atoms other than H, and steeply beyond the densest, which a small cell can make too sharp for a large ligand. Any other, and NH3, is raised by the layer's spreading pressure times its van der Waals footprint, and if it's volatile by at most its binding. Any attraction in DFT's layers is left out, unless single atoms gather into islands. A gas with a calculated vapour pressure counts as volatile above 1e-4 Pa, a sharp switch that can itself start or stop the growth. Only this cycle's own layers lend their curves, so another cycle on this face may crowd the same fragment differently. A molecule that may lie on top of the layer takes almost no room, so one that evaporates slowly can pile up past a layer. A metal complex's saddle is raised as its reactants are, and any other by the mean of its two sides. There are no hydrogen bonds between unlike species, so NH3 and H2O are hindered too much. In 5678 of our rev-vdW-DF2 calculations of a fragment or a saddle in a layer of another, made after this rule was chosen, the mean rise was 0.52 eV, and 0.80 eV by this rule, whose mean error was 0.50 eV (77% of the rises' mean size). 40% of those layers were of O, CO, Cl or F, and 75% on pure metals. A full layer can jam, since a step's products need their whole size in it, which can give a false lack of growth. Growth can be very sensitive to those sizes: making one residue 7% smaller cut one cycle's a hundredfold, and giving fragments that differ only in H their own sizes, in place of one, moved some onsets by over 200 K, in several functionals alike. The model also assumes that H crowds only H, that bare metal atoms crowd only each other, that a co-reactant's own O, N, halogen, Si, B, Al or Zn species crowd only each other (but for O beside a halide or oxide precursor), and that all the rest crowd each other. In DFT's layers those groups do crowd each other. The assumption stands in for a real layer's defects and for reactions on top of it, so the groups' amounts can add up to more than a real face holds. One further run has a single group."}, "checks_against_measurements": ["This model missed our pass mark against published processes (70% of each outcome right, and temperatures within 50 K, better than guessing their median and 75% in order). So did an earlier version, whose cases guided its changes. It ran at its own doses, on flat faces, and is fitted to no case, but wasn't built blind to any. Growth counted, self-limited or not, at any temperature that the paper tried, unless one foreign solid stayed favoured. The figures are rev-vdW-DF2's. Its new cases are too few for a pass. Of 6 processes that grew the metal, it grew it in 3, but all of those are just old cases with one more dose. In 6 that grew an oxide or a nitride, it grew no metal, but nothing else either. For 7 precursors, its temperatures of decomposition were a mean 219 K from the published ones (42% of the absolute temperature; +162 K with its sign), or 120 K (23%; +40 K) if their carbon can become graphite, against 85 K for guessing their median. Many of the published ones are only upper bounds, and one is disputed. On the old cases, which are no test of the changes, it grew the metal in 19 of the 24 that did (RPBE in 4, and rev-vdW-DF2 in 2 if every adsorbate crowds every other), and wrongly in 3 of the 11 that didn't. It was off by 78 K (16%; +58 K) in 18 lowest reported temperatures of growth, against 47 K for guessing, and by 267 K (50%; +255 K) in 8 of decomposition, or 126 K (24%; +37 K) with graphite, against 86 K. Temperatures outside 50 to 650 °C count as those ends, and without graphite 9 of the 15 precursors didn't decompose below 650 °C. Most of the processes that grew the metal burn the ligands of Ru, Rh or Ir, and none confirms the model's growth from a chloride, or of a silicide or an aluminide.", "The model also missed our pass mark on published processes for Co, Cu, Ni, Pt, W and four nitrides, with no silicide or aluminide among them. They were listed beforehand, but the model was then changed after runs on closely related cycles, and a few weren't calculated. In rev-vdW-DF2 it grew the metal in 13 of 15 that did (7 if every adsorbate crowds every other, and 4 in RPBE), though two of those were only a Cu precursor's own decomposition. The count stayed at 13 until more of nitrogen's steps were added, which made it 14, but that came after these results had been seen, so the gain is no test. It grew the metal in just 2 of 12 more that had been set aside as poorer tests. It grew a conducting nitride in 2 of 10 that did, and only from 450 °C. Of 28 that gave an oxide, another nitride or nothing, it wrongly grew the conductor in 11 (4 with that crowding), and nothing in 14. With O₂ or O₃ as the only co-reactant, all 12 processes of Co, Cu, Ni and W really gave oxides, but it gave the metal in 7. It was off by a mean 122 K (23% of the absolute temperature; +89 K with its sign) in 11 lowest reported temperatures of growth, most of all on the nitrides, against 79 K for guessing their median. In 11 temperatures of decomposition, many only bounds and none on Cu or Ni, it was off by 264 K (51%; +264 K), or 135 K (26%; +84 K) with graphite, against 66 K. Those figures count as 650 °C the 2 that didn't grow below that, and the 7 that didn't decompose (1 with graphite).", "Against the tabulated enthalpies of 26 whole reactions of 12 precursors (halides, carbonyls and RuO₄), for each molecule of precursor, the mean absolute error was 1.57 eV (47% of the mean size) in rev-vdW-DF2, 1.59 (47%) in r²SCAN+rVV10, 1.94 (57%) in optB88-vdW and 1.76 (52%) in RPBE. Every one was too far uphill in every method, so the methods' spread doesn't show this error. VASP repeated three of them in all but RPBE, and was a further 0.05 to 0.36 eV uphill (2% to 13% of the error). In rev-vdW-DF2, 93 differences between them of over 0.3 eV (5.1 on average) were 15% off, and 95% had the right sign. So rev-vdW-DF2 missed our pass mark (0.5 eV and 15%). For 3 that burn two precursors' ligands, the mean absolute error was 5.53 eV (8.9% of the mean size) in rev-vdW-DF2, 4.46 (7.1%) in r²SCAN+rVV10, 5.67 (9.1%) in optB88-vdW and 4.88 (7.8%) in RPBE. So rev-vdW-DF2 missed our pass mark (the same).", "Against 15 barriers of small molecules on Ru, Rh, Ir and NiAl, derived from measurements (three are those of functionals that match molecular beams, one of them RPBE), the mean absolute error was 0.41 eV (46% of the mean size) in rev-vdW-DF2, 0.50 (55%) in r²SCAN+rVV10, 0.35 (39%) in optB88-vdW and 0.16 (18%) in RPBE. On average rev-vdW-DF2 put the 7 from the gas 0.56 eV (77%) too low, the 5 splittings on the surface 0.29 eV (31%) too low and the 3 recombinations 0.28 eV (22%) too high. In rev-vdW-DF2, 29 differences between them of over 0.2 eV (0.87 on average) were 58% off, and 86% had the right sign. So rev-vdW-DF2 missed our pass mark (0.2 eV and 25%, with differences under 50% off and 85% right in sign). RPBE met it. Trends between faces are barely tested. No measured case had a halogen, a precursor or a large ligand, or was on Mo or a silicide.", "Against 9 binding energies of H, O and small molecules on Ru, Rh and Ir, derived from measurements, the mean absolute error was 0.33 eV (29% of the mean size) in rev-vdW-DF2, 0.49 (43%) in r²SCAN+rVV10, 0.33 (29%) in optB88-vdW and 0.29 (25%) in RPBE. In rev-vdW-DF2, all of them were too strong. RPBE's error is mostly that of NH₃ and two alkanes, which it binds too weakly or not at all. In rev-vdW-DF2, 7 differences between them of over 0.2 eV (0.61 on average) were 25% off, and 100% had the right sign. So rev-vdW-DF2 missed our pass mark (0.2 eV and 25%, with differences under 50% off and 85% right in sign). Trends between faces are barely tested. No measured case had a halogen, a precursor or a large ligand, or was on Mo or a compound."], "this_network": {"fragments": 48, "steps": {"with a saddle": 49, "with no saddle on their lowest proposed path": 11, "with an estimated top": 2, "dropped, since a fragment of theirs falls apart by itself": 4, "left out for want of a value": 2}, "layers": 8, "left_out": ["SiCl* + H* → HCl* + Si*", "SiI* + H* → HI* + Si*"]}, "how_steps_are_given": "Each functional's list is the reaction energy and the barrier (electronic, in eV), and log10 of the rate constant per second at 200, 300 and 400 °C. All are for the bare face, and count from reactants that lie apart, so crowding changes them. A rate is the constant times each reactant's coverage, and a landing's is for one site at its dose's pressure. The bonds and the prefactor are rev-vdW-DF2's, and the prefactor goes with the electronic barrier at 300 °C. The lists of fastest steps rank only scissions, chosen transfers and desorption, and not additions or most other reverse steps, which may be faster.", "cycle": {"simulation": "rev-vdW-DF2's at 400 °C", "outcome": "self-limited growth", "its last cycle's balance for each Ti atom, to two figures, without traces but with side reactions, which an endless supply of gas can make huge": "1.6 TiI4(g) + 4.1 SiH3Cl(g) → TiSi2(s) + 0.59 TiI3(g) + 0.25 SiClI3(g) + 1.8 SiCl2(g) + 6 H2(g) + 1.8 I2(g) + 0.17 HCl(g) + 0.14 I(g)", "doubt": "For its gases to leave at 400 °C, the model's crowding has to weaken their binding: I2's by at least 1.9 eV, TiI3's by at least 2.0 eV and SiClI3's by at least 2.9 eV. On a real face they may stay, or react in another way.", "route": "One closed route along that cycle's net flows, for one unit of TiSi2. Others run beside it, so its net reaction needn't be the balance.", "net": {"reaction": "TiI4(g) + 4 SiH3Cl(g) → TiSi2(s) + 2 SiCl2(g) + 6 H2(g) + 2 I2(g)", "electronic energy, and free energy at 200, 300 and 400 °C with each gas at 1 bar, in eV": {"rev-vdW-DF2": [5.07, 2.06, 1.5, 0.94], "r²SCAN+rVV10": [6.26, 3.25, 2.69, 2.13], "optB88-vdW": [5.61, 2.6, 2.04, 1.48], "RPBE": [5.51, 2.51, 1.95, 1.39]}, "agreement": "The functionals agree on the sign at 300 °C, where they differ by up to 1.19 eV, or 58% of its mean size.", "by_other_methods": {"about": "Enthalpy at 298 K, partly from measurement. The gases and the solid's free atoms are in each method, in Gaussians, with rev-vdW-DF2's vibrations. The atoms condense by their elements' measured enthalpies of sublimation (CRC Handbook, 2000), and a compound forms from its elements in rev-vdW-DF2. It has no spin–orbit coupling, whose lowering of a heavy atom would put deposition further downhill. No rate or simulation uses it. Against the tabulated enthalpies of 12 reductions of gaseous halides and oxides by H₂, the mean absolute error was 0.46 eV (20% of the mean size) in ωB97M-V, 0.55 (23%) in ωB97M(2) and 0.35 (15%) in CCSD(T). So ωB97M-V missed our pass mark (0.5 eV and 15%). On the 26 reactions by which the slabs' methods were checked, the mean absolute error was 0.72 eV (21% of the mean size) in ωB97M-V, 0.85 (25%) in ωB97M(2) and 0.32 (9.4%) in CCSD(T). On the 3 that burn ligands, the mean absolute error was 1.68 eV (2.7% of the mean size) in ωB97M-V, 1.68 (2.7%) in ωB97M(2) and 0.32 (2.1%) in CCSD(T) (on the 1 that gave a value). No scored case had Rh or Ir.", "enthalpy_at_25_°C_eV": {"CCSD(T)": 5.11, "ωB97M-V": 4.2, "ωB97M(2)": 5.39}}}, "doses": [{"dose": "TiI4", "sum": "TiI4(g) + 2 Si* → TiSi2(s) + 2 I2(g)", "steps": [{"step": "TiI4(g) → TiI4*", "rev-vdW-DF2": [-4.06, 0.0, 3.5, 3.5, 3.5], "r²SCAN+rVV10": [-4.24, 0.0, 3.5, 3.5, 3.5], "optB88-vdW": [-3.95, 0.0, 3.5, 3.5, 3.5], "RPBE": [-1.98, 0.0, 3.5, 3.5, 3.5]}, {"step": "TiI4* → TiI3* + I*, with no saddle by assumption", "note": "Many starts of TiI4* fell apart as they relaxed on the learned potential PET-MAD, so the simulation lets it split and rejoin with no saddle, beside any path that has one. DFT didn't test that.", "reaction_energy_eV": {"rev-vdW-DF2": -0.58, "r²SCAN+rVV10": -0.61, "optB88-vdW": -0.66, "RPBE": -0.87}}, {"step": "TiI3* → TiI2* + I*", "rev-vdW-DF2": [-0.24, 0.16, 10.8, 11.1, 11.4], "r²SCAN+rVV10": [-0.24, 0.15, 10.9, 11.2, 11.4], "optB88-vdW": [-0.33, 0.14, 11.1, 11.3, 11.5], "RPBE": [-0.48, 0.1, 11.5, 11.7, 11.8], "bonds_at_the_saddle": "Ti–I 3.61 Å", "log10_prefactor": 12.6}, {"step": "TiI2* → TiI* + I*", "rev-vdW-DF2": [0.66, 0.76, 4.4, 5.8, 6.8], "r²SCAN+rVV10": [0.69, 0.82, 3.7, 5.2, 6.3], "optB88-vdW": [0.64, 0.77, 4.3, 5.8, 6.8], "RPBE": [0.63, 0.76, 4.4, 5.8, 6.8], "bonds_at_the_saddle": "Ti–I 4.04 Å", "log10_prefactor": 12.5}, {"step": "TiI* → Ti* + I*", "rev-vdW-DF2": [0.69, 0.69, 4.8, 6.1, 7.0], "r²SCAN+rVV10": [0.78, 0.78, 4.1, 5.5, 6.5], "optB88-vdW": [0.67, 0.68, 4.9, 6.2, 7.1], "RPBE": [0.69, 0.69, 4.8, 6.1, 7.0], "bonds_at_the_saddle": "Ti–I 3.93 Å", "log10_prefactor": 12.2}, {"step": "2 I* → I2(g)", "times": "2", "note": "No minimum was found for I2*, whose pieces stand for it.", "rev-vdW-DF2": [4.17, 4.17, -28.2, -20.6, -15.3], "r²SCAN+rVV10": [4.39, 4.39, -30.6, -22.6, -17.0], "optB88-vdW": [4.28, 4.28, -29.3, -21.6, -16.1], "RPBE": [3.4, 3.4, -20.0, -13.8, -9.6], "log10_prefactor": 16.0}, {"step": "Ti* → Ti(s)", "reaction_energy_eV": {"rev-vdW-DF2": -0.28, "r²SCAN+rVV10": -0.21, "optB88-vdW": -0.27, "RPBE": -0.27}}, {"step": "1/2 Ti(s) + Si* → 1/2 TiSi2(s)", "times": "2", "reaction_energy_eV": {"rev-vdW-DF2": -0.21, "r²SCAN+rVV10": -0.22, "optB88-vdW": -0.13, "RPBE": -0.18}}]}, {"dose": "SiH3Cl", "sum": "4 SiH3Cl(g) → 2 SiCl2(g) + 6 H2(g) + 2 Si*", "steps": [{"step": "SiH3Cl(g) → SiH3Cl*", "times": "4", "rev-vdW-DF2": [-1.58, 0.0, 5.0, 5.0, 4.9], "r²SCAN+rVV10": [-1.61, 0.0, 5.0, 5.0, 4.9], "optB88-vdW": [-1.51, 0.0, 5.0, 5.0, 4.9], "RPBE": [-0.7, 0.0, 5.0, 5.0, 4.9]}, {"step": "SiH3Cl* → SiH2Cl* + H*", "times": "4", "rev-vdW-DF2": [-0.27, 0.02, 13.0, 13.1, 13.1], "r²SCAN+rVV10": [-0.38, 0.01, 13.0, 13.1, 13.1], "optB88-vdW": [-0.2, 0.03, 13.0, 13.0, 13.0], "RPBE": [-0.37, 0.01, 13.0, 13.1, 13.1], "bonds_at_the_saddle": "Si–H 1.91 Å", "log10_prefactor": 13.2}, {"step": "SiH2Cl* → SiHCl* + H*", "times": "4", "rev-vdW-DF2": [-0.27, 0.35, 10.2, 10.8, 11.2], "r²SCAN+rVV10": [-0.26, 0.39, 9.8, 10.4, 10.9], "optB88-vdW": [-0.25, 0.38, 9.9, 10.5, 10.9], "RPBE": [-0.1, 0.35, 10.2, 10.8, 11.2], "bonds_at_the_saddle": "Si–H 2.16 Å", "log10_prefactor": 13.9}, {"step": "SiHCl* → SiCl* + H*", "times": "4", "note": "In DFT further bonds parted beyond its top.", "rev-vdW-DF2": [0.33, 0.37, 9.5, 10.2, 10.6], "r²SCAN+rVV10": [0.37, 0.49, 8.3, 9.2, 9.8], "optB88-vdW": [0.33, 0.38, 9.4, 10.1, 10.5], "RPBE": [0.2, 0.4, 9.2, 9.9, 10.4], "bonds_at_the_saddle": "Si–H 2.22 Å", "log10_prefactor": 13.4}, {"step": "SiCl* → Cl* + Si*", "times": "2", "rev-vdW-DF2": [-1.02, 0.01, 12.1, 12.1, 12.1], "r²SCAN+rVV10": [-0.97, 0.02, 12.0, 12.0, 12.0], "optB88-vdW": [-1.07, 0.01, 12.1, 12.1, 12.1], "RPBE": [-0.91, 0.02, 12.0, 12.0, 12.1], "bonds_at_the_saddle": "Si–Cl 2.11 Å", "log10_prefactor": 12.2}, {"step": "SiCl* + Cl* → SiCl2*", "times": "2", "rev-vdW-DF2": [0.21, 0.23, 9.3, 9.7, 10.0], "r²SCAN+rVV10": [0.21, 0.23, 9.2, 9.7, 10.0], "optB88-vdW": [0.27, 0.27, 8.8, 9.3, 9.7], "RPBE": [0.42, 0.43, 7.2, 8.0, 8.5], "bonds_at_the_saddle": "Si–Cl 2.56 Å", "log10_prefactor": 11.7}, {"step": "SiCl2* → SiCl2(g)", "times": "2", "rev-vdW-DF2": [3.43, 3.43, -18.3, -12.2, -7.9], "r²SCAN+rVV10": [3.86, 3.86, -23.0, -16.0, -11.1], "optB88-vdW": [3.34, 3.34, -17.4, -11.4, -7.2], "RPBE": [2.53, 2.53, -8.8, -4.3, -1.1], "log10_prefactor": 18.0}, {"step": "2 H* → H2*", "times": "6", "rev-vdW-DF2": [0.09, 0.53, 7.7, 8.7, 9.4], "r²SCAN+rVV10": [0.08, 0.51, 8.0, 8.9, 9.5], "optB88-vdW": [0.07, 0.58, 7.2, 8.2, 9.0], "RPBE": [0.02, 0.5, 8.0, 8.9, 9.6], "bonds_at_the_saddle": "H–H 1.12 Å", "log10_prefactor": 13.3}, {"step": "H2* → H2(g)", "times": "6", "rev-vdW-DF2": [0.39, 0.39, 10.4, 10.9, 11.3], "r²SCAN+rVV10": [0.43, 0.43, 9.9, 10.5, 11.0], "optB88-vdW": [0.38, 0.38, 10.4, 11.0, 11.3], "RPBE": [0.17, 0.17, 12.7, 12.8, 12.9], "log10_prefactor": 14.3}]}]}, "competing_reactions": {"fastest_steps_of_each_reactant_and_ligand": {"TiI4*": [{"step": "TiI4* → TiI3* + I*", "rev-vdW-DF2": [-0.58, 0.04, 12.2, 12.2, 12.3], "r²SCAN+rVV10": [-0.61, 0.05, 12.1, 12.2, 12.2], "optB88-vdW": [-0.66, 0.01, 12.5, 12.5, 12.5], "RPBE": [-0.87, 0.0, 12.6, 12.6, 12.6], "bonds_at_the_saddle": "Ti–I 3.20 Å", "log10_prefactor": 12.6}, {"step": "TiI4* + H* → TiI3* + HI*", "note": "Its lowest proposed path only rose, with no saddle, so the barrier is a lower bound for that path.", "rev-vdW-DF2": [0.93, 1.32, 0.3, 2.7, 4.4], "r²SCAN+rVV10": [0.97, 1.34, 0.1, 2.6, 4.3], "optB88-vdW": [0.89, 1.3, 0.5, 2.9, 4.5], "RPBE": [0.57, 1.15, 2.1, 4.2, 5.6], "log10_prefactor": 14.3}, {"step": "TiI4* + SiH3* → TiI3* + SiH3I*", "rev-vdW-DF2": [0.52, 1.29, -1.2, 1.3, 3.1], "r²SCAN+rVV10": [0.65, 1.56, -4.0, -1.0, 1.1], "optB88-vdW": [0.43, 1.19, 0.0, 2.3, 3.9], "RPBE": [0.3, 1.21, -0.3, 2.1, 3.7], "bonds_at_the_saddle": "Ti–I 3.04 Å, I–Si 3.00 Å", "log10_prefactor": 12.7}, {"step": "TiI4* → TiI4(g)", "rev-vdW-DF2": [4.06, 4.06, -24.5, -17.2, -12.1], "r²SCAN+rVV10": [4.24, 4.24, -26.5, -18.8, -13.4], "optB88-vdW": [3.95, 3.95, -23.3, -16.2, -11.2], "RPBE": [1.98, 1.98, -2.4, 1.1, 3.5], "log10_prefactor": 18.5}], "SiH3Cl*": [{"step": "SiH3Cl* → SiH2Cl* + H*", "values": "as above"}, {"step": "SiH3Cl* → SiH3* + Cl*", "rev-vdW-DF2": [-1.11, 0.21, 10.6, 11.0, 11.2], "r²SCAN+rVV10": [-1.25, 0.2, 10.7, 11.0, 11.3], "optB88-vdW": [-1.12, 0.19, 10.8, 11.1, 11.4], "RPBE": [-1.19, 0.2, 10.6, 11.0, 11.3], "bonds_at_the_saddle": "Si–Cl 3.07 Å", "log10_prefactor": 12.8}, {"step": "SiH3Cl* → SiH3Cl(g)", "rev-vdW-DF2": [1.58, 1.58, -0.1, 2.8, 4.7], "r²SCAN+rVV10": [1.61, 1.61, -0.4, 2.5, 4.5], "optB88-vdW": [1.51, 1.51, 0.7, 3.4, 5.2], "RPBE": [0.7, 0.7, 9.3, 10.5, 11.3], "log10_prefactor": 16.7}]}, "the_precursor_alone": {"about": "One dose and purge of the precursor on the clean face at 400 °C, in rev-vdW-DF2's simulation.", "gases_given_off_less_taken_up_per_nm2": {"TiI4(g)": -3.5, "TiI3(g)": 1.2}, "left_on_each_nm2": {"SiI*": 4.1, "I*": 2.2, "TiI2*": 0.92, "TiI3*": 0.67, "Si*": 0.29}, "doubt": "For its gases to leave at 400 °C, the model's crowding has to weaken their binding: TiI3's by at least 2.0 eV. On a real face they may stay, or react in another way.", "one_of_its_routes": "TiI4(g) → TiI3(g) + I*", "steps": [{"step": "TiI4(g) → TiI4*", "values": "as above"}, {"step": "TiI4* → TiI3* + I*, with no saddle by assumption", "values": "as above"}, {"step": "TiI3* → TiI3(g)", "rev-vdW-DF2": [4.66, 4.66, -30.2, -21.8, -15.9], "r²SCAN+rVV10": [4.65, 4.65, -30.1, -21.7, -15.8], "optB88-vdW": [4.57, 4.57, -29.2, -21.0, -15.2], "RPBE": [2.96, 2.96, -12.1, -6.8, -3.1], "log10_prefactor": 19.2}]}, "by_thermodynamics": {"about": "Each reactant's most favourable overall reaction by itself or with the film, whatever its rate, among the calculated solids and this network's gases, by rev-vdW-DF2's free energy at 300 °C.", "TiI4": "none", "SiH3Cl": {"reaction": "1/4 TiSi2(s) + SiH3Cl(g) → 3/2 Si(s) + 1/4 TiCl4(g) + 3/2 H2(g)", "electronic energy, and free energy at 200, 300 and 400 °C with each gas at 1 bar, in eV": {"rev-vdW-DF2": [-0.28, -0.62, -0.68, -0.75], "r²SCAN+rVV10": [-0.23, -0.58, -0.64, -0.7], "optB88-vdW": [-0.35, -0.69, -0.76, -0.82], "RPBE": [-0.1, -0.44, -0.5, -0.57]}, "agreement": "The functionals agree on the sign at 300 °C, where they differ by up to 0.26 eV, or 40% of its mean size."}}, "decomposition_in_the_gas": {"method": "Single points in Gaussian bases in our DFT code, on PBE0-D3(BJ) structures, for the single steps that a search with the learned potential OrbMol-v2 found likeliest. Saddles have transition-state theory's rates, and bonds that break without one a ceiling, from rejoining at every collision. The rates are for 10 Pa of the vapour in 100 Pa of N2, and are forward ones alone, so less is lost where the products rejoin. Surfaces, chains and routes of several steps aren't counted, and can be far faster. Against 5 measured rates of silanes' and aluminium alkyls' eliminations at high pressure, the rates were off by a mean factor of 18.1 in ωB97M-V, 19.8 in PBE0-D3(BJ) and 86.0 in r²SCAN-D4. As free-energy barriers, in ωB97M-V, 8 differences between them of over 0.2 eV (0.68 on average) were 29% off, and 100% had the right sign. So ωB97M-V missed our pass mark (tenfold, with differences under 50% off and 85% right in sign). No transition metal's rate was checked, nor the slowing at low pressure. These rates aren't in the simulation.", "TiI4": {"fastest_at_400_°C": "TiI4 → TiI3 + I", "doubts": ["Some of these results are doubtful; see the notes after them."], "log10 of a ceiling on the calculated channels' forward rate per second at 200, 300 and 400 °C": {"ωB97M-V": [-5.8, -2.7, -0.6], "PBE0-D3(BJ)": [-9.5, -5.7, -3.1], "r²SCAN-D4": [-12.3, -7.9, -4.9], "ωB97M(2)": [-12.8, -8.3, -5.2], "CCSD(T)": [-11.4, -7.2, -4.3]}, "notes_on_the_results": {"doubts": ["ωB97M-V's energy of TiI4 → TiI3 + I is 59 kJ/mol below CCSD(T)'s 280 (both electronic), so the main value is unsure."]}}, "SiH3Cl": {"fastest_at_400_°C": "SiH3Cl → SiHCl + H2", "log10 of the calculated channels' forward rate per second at 200, 300 and 400 °C": {"ωB97M-V": [-16.1, -11.2, -7.7], "PBE0-D3(BJ)": [-14.9, -10.2, -6.9], "r²SCAN-D4": [-14.4, -9.8, -6.6], "ωB97M(2)": [-17.2, -12.1, -8.5], "CCSD(T)": [-16.5, -11.5, -8.0]}}}}, "simulated_growth": {"about": "Simulated every 25 °C. Growth is the metal's atoms a nm² in the last cycle, and counts from 0.15. It's unlimited, as in chemical vapour deposition, if it's over 30 or if a dose of the precursor by itself still deposits over a quarter as much after 200 to 1,900 s of it, on the shared steps, which lack any traps or routes that this cycle's add. That deposit may then still be changing, by tenfold or more. What one reactant deposits otherwise is named at about that share, and etching is a net loss of the metal. Such rates assume an endless supply of gas. Self-limited growth needn't be saturated, since the cycle may clear the residues that stop a reactant by itself. A window is where growth is self-limited, the metal's share of the deposit is within 9 at.% of the film's, the precursor doesn't go on depositing with its residues, and no foreign solid is named. One is named only if it's favoured at the end of every dose (in unlimited growth, of the precursor's), among the elements and the incomplete set of compounds, nearly all binary, that were calculated. The face also has to hold over one atom a nm² of each of its foreign elements, even if only in whole ligands, so a solid may be favoured within a window too. Of several, the one that gains most for each of its atoms is named, though another may be more stable. Where the cycles swing, and no solid passes that test in all of them, one that passes it in over half of them is named. All four functionals put every checked deposition from a halide, a carbonyl or RuO4 too far uphill, by about half of its enthalpy's mean size, so a lack of growth, or etching, may be false even where they agree.", "doubt": "TiI3 (which is assumed to be as volatile as TiBr3) leaves as fast as its vapour pressure in the model allows at 200 to 225 °C in r²SCAN+rVV10. That rate is an upper bound, and the pressure can be several powers of ten off, so any etching, onset or end of growth there is unsure. Up to 400 °C the film is etched as TiI3 (which is assumed to be as volatile as TiBr3) in only some functionals (375 to 400 °C in RPBE), so that may be their error. Near or below the simulated amounts of Si*, DFT's layers rebuild the face or react, so their saturation is unsure, and a real face may go on reacting. Whether rev-vdW-DF2 has a window rests on which adsorbates are assumed to crowd each other.", "rev-vdW-DF2": {"°C": [100, 150, 200, 250, 300, 350, 400], "Ti in a cycle": [0, 0, 0.009, 0.099, 0.026, 0.085, 0.18], "Si in a cycle": [0, 0, 0.018, 0.2, 0.052, 0.17, 0.37], "Ti from the precursor alone": [0, 0, 0, 0, 0.0053, -0.0093, -0.044], "at_250_°C_where_the_cycles_give_no_growth": {"left_on_each_nm2": {"Si*": 17, "TiI2*": 2.3, "I*": 0.53, "TiI3*": 0.26}, "most_limiting_step": "None was confirmed. Making TiI* → Ti* + I* ten times faster both ways raises the growth a few cycles later from 0.099 to 0.22, the most of 14 tried that pile up no residue, but that gain fades. Over the last 20 of 200 more cycles the mean growth is 0.12 with that haste, and 0.099 without. No other step was followed so long."}}, "r²SCAN+rVV10": {"outcomes": {"50 to 450 °C": "no growth of TiSi2", "475 °C": "self-limited growth", "500 °C": "no growth of TiSi2", "525 to 650 °C": "etching; a dose converts or removes nearly all of the main solid within reach, so the amounts may depend on that assumed depth"}, "°C": [100, 150, 200, 250, 300, 350, 400], "Ti in a cycle": [0, 0, 0, 0, 0.15, 0.017, 0.014], "Si in a cycle": [0, 0, 0, 0.0098, 0.29, 0.035, 0.028], "Ti from the precursor alone": [0, 0, 0, 0, -0.027, "etches all within reach", "etches all within reach"], "at_400_°C_where_the_cycles_give_no_growth": {"left_on_each_nm2": {"Si*": 17, "I*": 5.4}, "most_limiting_step": "2 I* → I2(g), in the dose and purge of TiI4. Its barrier on the bare face is 4.39 eV. Made ten times faster both ways, it raises the growth a few cycles later from 0.014 to 0.14, the most of 13 tried that pile up no residue. Over the last 20 of 200 more cycles the mean growth is 0.14 with that haste, and 0.014 without."}}, "optB88-vdW": {"outcomes": {"50 to 450 °C": "no growth of TiSi2", "475 to 500 °C": "self-limited growth", "525 °C": "self-limited growth; a dose converts or removes nearly all of the main solid within reach, so the amounts may depend on that assumed depth", "550 to 650 °C": "etching; a dose converts or removes nearly all of the main solid within reach, so the amounts may depend on that assumed depth"}, "°C": [100, 150, 200, 250, 300, 350, 400], "Ti in a cycle": [0, 0, 0, 0.049, 0.013, 0.041, 0.083], "Si in a cycle": [0, 0, 0.0066, 0.097, 0.025, 0.083, 0.17], "Ti from the precursor alone": [0, 0, 0, 0, 0, -0.029, "etches all within reach"], "at_400_°C_where_the_cycles_give_no_growth": {"left_on_each_nm2": {"Si*": 17, "I*": 5.4}, "most_limiting_step": "SiI* + I* → SiI2*, in the dose and purge of TiI4. Its barrier on the bare face is 1.26 eV. Made ten times faster both ways, it raises the growth a few cycles later from 0.083 to 0.35, the most of 17 tried that pile up no residue. Over the last 20 of 200 more cycles the mean growth is 0.36 with that haste, and 0.083 without."}}, "RPBE": {"outcomes": {"50 to 250 °C": "no growth of TiSi2", "375 to 400 °C": "etching", "425 to 650 °C": "etching; a dose converts or removes nearly all of the main solid within reach, so the amounts may depend on that assumed depth"}, "°C": [100, 150, 200, 250, 300, 350, 400], "Ti in a cycle": [0, 0, 0, 0.12, 1.3, 0.63, -3.5], "Si in a cycle": [0, 0, 0, 0.23, 2.6, 1.2, -7.0], "Ti from the precursor alone": [0, 0, 0, -0.067, "etches all within reach", "etches all within reach", "etches all within reach"], "where_the_layer_swings_from_cycle_to_cycle_so_that_the_last_ones'_mean_is_given": "250 °C", "at_250_°C_where_the_cycles_give_no_growth": {"left_on_each_nm2": {"Si*": 14, "TiI2*": 1.8, "I*": 1.1}}}, "rev-vdW-DF2, if every adsorbate crowds every other": {"50 to 650 °C": "no growth of TiSi2"}}, "one_simulated_cycle": {"about": "Cycle 4 of rev-vdW-DF2's simulation at 400 °C, on each nm². Only the largest amounts are given.", "doses": [{"dose": "TiI4", "gases_given_off_less_taken_up": {"I2(g)": 0.34, "TiI4(g)": -0.29, "TiI3(g)": 0.11, "I(g)": 0.026}, "left_after_its_purge": {"Si*": 17, "I*": 5.2, "TiI3*": 0.061}, "change_in_solids": {"TiSi2(s)": 0.093}}, {"dose": "SiH3Cl", "gases_given_off_less_taken_up": {"H2(g)": 1.1, "SiH3Cl(g)": -0.75, "SiCl2(g)": 0.34, "SiClI3(g)": 0.046, "HCl(g)": 0.031}, "left_after_its_purge": {"Si*": 17, "I*": 5.3}, "change_in_solids": {"TiSi2(s)": 0.09}}]}, "simulated_window_up_to_400_°C": {"rev-vdW-DF2": "275 and 400 °C", "r²SCAN+rVV10": "none", "optB88-vdW": "none", "RPBE": "275 to 350 °C", "agreement": "The functionals disagree on whether there is one.", "rev-vdW-DF2, if every adsorbate crowds every other": "none", "rev-vdW-DF2, if the steps whose tops weren't found have no barrier": "275 and 400 °C", "rev-vdW-DF2, if a metal atom can join or leave the film with one halogen, as at a kink": "375 to 400 °C"}}